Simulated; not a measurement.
{"material": "amorphous Sb₆₀Ge₆Se₃₄", "family": "selector and phase-change alloys", "design": {"base": "Sb", "second": "Se", "second_percent": 34, "third": "Ge", "third_percent": 6, "fourth": null, "fourth_percent": 0}, "nominal_atomic_percent": {"Ge": 6.0, "Sb": 60.0, "Se": 34.0}, "method": "One cell of this glass, which learned potentials quenched from the melt and DFT then relaxed. One cell's values scatter about the glass's. The melts were cooled under a load, which was chosen to bring six trial glasses near their measured densities. So fast a quench leaves more disorder than a real glass has, and the composition may really crystallise or unmix. The cells were relaxed in r²SCAN+rVV10 at one k-point, without spin, first by VASP and then more tightly by our DFT code, which moved this cell's atoms by up to 0.30 Å. The density, the neighbours, the spectrum and HSE06's levels are our DFT code's, of the cells as it left them. The moduli, the formation energy and any dielectric constant are VASP's, of the cells as VASP had left them. A cell counts as relaxed if no force is over 0.15 eV/Å. A learned potential proposes how the ions follow a strain or a field, and directions in which it slides are pinned. That can leave one cell's modulus a fifth too high. The moduli are Voigt's averages, an upper bound. Neighbours are counted within 0.4 Å of the sum of their covalent radii but not across four-membered rings, and their means are over the atoms. The mean bond length averages each kind of bond's median. The formation energy is from the elements' crystals and molecules, whose runs had their own cutoff and k-meshes, with no correction. The electrons' responses are plain r²SCAN's. The spectrum is our DFT code's, of independent electrons on a 2×2×2 mesh, with the empty bands raised by HSE06's shift. Tauc's line is fitted where α is 100,000 to 400,000 per cm. The index is at 1550 nm, from that spectrum alone. The index leaves out the defects' absorption, below the Tauc gap or under 0.25 eV in r²SCAN. A nearly gapless cell's index can be a fifth from the others'. In plain r²SCAN this cell's gap is 0.38 eV at Γ, but 0.20 eV on the spectrum's mesh, so a gap at Γ overstates its band gap.", "check_against_measurements": {"summary": "Against measurements on chalcogenide films and glasses, this method's mean error, and its root-mean-square error in a change, were: density 3% low and 4% (32 cases, and 1 with no value); Young's modulus 14% low and 20% (32 cases); index 7% high and 11% (18 cases); dielectric constant κ 4% high and 24% (8 cases, and 2 with no value); Tauc gap 22% low and 29% (27 cases). Over amorphous materials of all sorts, they were 1% high and 2% for 50 bond lengths, and 1% high and 13% for 53 coordination numbers. Between like materials the Tauc gap did no better than predicting no change. There were too few cases to judge dielectric constant κ. No formation energy or thermal conductivity was compared. The check didn't have our DFT code's relaxation, spectra and levels, so the errors with those are untested.", "properties": {"density": {"bar": "met", "least_change_taken_as_resolved": "10%"}, "Young's modulus": {"bar": "missed, with an error in a change of 20%, against a bar of 13% and 44% for predicting no change", "least_change_taken_as_resolved": "22%"}, "refractive index": {"bar": "missed, with an error in a change of 11%, against a bar of 3.5% and 22% for predicting no change", "least_change_taken_as_resolved": "13%"}, "mean bond length": {"bar": "missed, with an error in a change of 2.7% among films, against a bar of 2% and 22% for predicting no change", "least_change_taken_as_resolved": "4%"}, "mean coordination number": {"bar": "missed, with an error in a change of 13% (15% among films), against a bar of 10% and 69% for predicting no change", "least_change_taken_as_resolved": "17%"}}, "failed": {"Tauc gap, between like materials": "an error in a change of 29%, against a bar of 9% and 24% for predicting no change"}}, "atoms_in_the_cell": {"Ge": 6, "Sb": 60, "Se": 34}, "density_g_per_cm3": 5.719, "youngs_modulus_gpa": null, "mean_coordination": 2.88, "mean_bond_length_angstrom": 2.751, "formation_energy_ev_per_atom": -0.031, "refractive_index": 5.017, "tauc_gap_ev": 0.508, "bulk_modulus_gpa": null, "shear_modulus_gpa": null, "hse06_gap_between_levels_at_gamma_ev": 0.559, "failures": ["It gave no response to a field. As VASP had left it, its gap in r²SCAN is under 0.25 eV, which is too narrow for a finite field."], "structure_from_the_learned_potential": {"cubic_cell_side_angstrom": 14.266, "positions_angstrom": {"Ge": [[8.488, 8.151, 3.015], [10.672, 5.734, 3.449], [6.045, 9.041, 5.751], [2.339, 0.138, 7.153], [8.935, 6.597, 10.538], [11.169, 13.288, 7.84]], "Sb": [[8.948, 12.195, 1.166], [10.085, 9.044, 12.844], [2.142, 7.522, 0.347], [4.625, 5.012, 0.999], [1.179, 11.49, 13.418], [14.015, 4.144, 4.118], [3.934, 10.216, 6.77], [6.213, 9.148, 1.447], [11.979, 5.439, 13.423], [6.117, 10.169, 10.74], [13.387, 11.164, 1.119], [13.918, 7.955, 6.594], [1.959, 14.216, 13.765], [11.408, 8.383, 8.206], [13.762, 9.643, 11.588], [6.005, 6.86, 13.497], [13.622, 2.534, 1.051], [7.786, 12.868, 5.817], [11.523, 13.056, 14.24], [0.705, 10.48, 7.512], [10.892, 3.355, 0.794], [13.777, 12.486, 5.27], [5.306, 1.692, 11.82], [2.884, 3.658, 13.36], [2.753, 7.581, 5.298], [2.832, 12.673, 9.339], [8.134, 5.782, 6.603], [6.893, 0.467, 9.747], [5.548, 12.067, 8.515], [8.724, 2.757, 9.222], [9.226, 6.306, 13.155], [12.32, 8.88, 3.309], [10.03, 13.203, 4.004], [2.566, 3.837, 6.02], [2.722, 0.717, 11.043], [5.644, 13.36, 13.078], [8.423, 3.089, 4.408], [10.481, 1.937, 12.601], [6.175, 11.76, 2.914], [10.349, 5.59, 8.451], [0.716, 6.534, 8.916], [0.162, 2.858, 11.023], [3.477, 7.54, 12.076], [11.896, 0.397, 5.686], [8.195, 0.23, 13.887], [7.649, 10.431, 13.541], [0.337, 13.306, 2.607], [12.675, 11.362, 9.035], [1.786, 9.047, 9.91], [8.524, 12.788, 11.556], [3.474, 11.691, 4.308], [13.673, 1.112, 8.806], [5.183, 1.515, 2.986], [5.656, 1.849, 7.094], [1.347, 1.679, 4.386], [6.398, 5.748, 10.749], [3.274, 10.148, 0.708], [13.623, 0.873, 12.969], [4.961, 7.851, 9.331], [12.635, 7.228, 10.494]], "Se": [[5.343, 3.471, 4.913], [3.549, 6.104, 7.336], [3.943, 10.648, 12.122], [0.669, 4.722, 14.14], [8.7, 1.05, 2.855], [8.608, 5.727, 2.316], [4.458, 14.074, 5.888], [3.078, 2.307, 8.224], [10.992, 3.816, 4.808], [2.998, 5.076, 11.19], [10.269, 9.331, 1.733], [4.601, 13.343, 1.181], [6.282, 2.976, 1.093], [8.489, 1.515, 6.502], [2.035, 5.543, 3.665], [8.352, 3.382, 11.849], [11.685, 10.953, 5.029], [2.781, 2.234, 2.298], [5.27, 7.456, 4.166], [12.406, 0.396, 2.391], [14.232, 4.085, 6.742], [9.181, 9.016, 10.309], [11.016, 12.059, 11.821], [11.13, 0.808, 9.467], [14.051, 8.214, 13.816], [7.87, 10.297, 4.828], [6.641, 4.329, 8.292], [11.906, 3.87, 11.179], [7.238, 8.059, 7.634], [14.133, 13.203, 10.244], [9.088, 12.186, 7.988], [12.499, 6.255, 2.079], [2.035, 9.809, 3.135], [10.456, 7.627, 4.913]]}}, "structure_relaxed_by_dft": {"cubic_cell_side_angstrom": 14.466, "positions_angstrom": {"Ge": [[8.587, 8.294, 3.108], [10.761, 5.819, 3.465], [6.131, 9.109, 5.896], [2.419, 0.113, 7.055], [9.12, 6.871, 10.834], [11.477, 13.406, 7.884]], "Sb": [[8.91, 12.518, 1.197], [10.105, 9.34, 13.245], [1.999, 7.498, 0.11], [4.74, 5.131, 0.909], [1.04, 11.644, 13.643], [14.389, 4.262, 4.118], [4.004, 10.285, 6.839], [6.076, 9.52, 1.609], [12.248, 5.636, 13.697], [6.087, 10.429, 10.864], [13.442, 11.544, 1.197], [13.761, 7.971, 6.563], [1.96, 14.346, 13.753], [11.563, 8.388, 8.398], [13.386, 9.948, 12.018], [5.955, 7.118, 13.657], [13.929, 2.685, 1.002], [8.136, 13.16, 5.877], [11.5, 13.46, 0.106], [0.626, 10.205, 7.874], [11.159, 3.47, 0.742], [14.201, 12.594, 5.403], [5.289, 1.429, 11.896], [3.1, 3.665, 13.48], [2.693, 7.773, 5.213], [2.886, 12.786, 9.226], [8.285, 5.877, 6.847], [7.075, 0.342, 9.899], [5.575, 12.164, 8.45], [8.739, 2.784, 9.587], [9.505, 6.537, 13.455], [12.44, 9.108, 3.301], [10.449, 13.29, 4.071], [2.896, 3.818, 5.988], [2.697, 0.55, 11.005], [5.617, 13.454, 13.498], [8.796, 2.944, 4.412], [10.61, 2.07, 12.746], [6.144, 12.052, 3.051], [10.466, 5.736, 8.731], [0.469, 5.948, 8.265], [0.116, 2.916, 11.258], [3.521, 7.455, 12.085], [12.324, 0.288, 5.709], [8.138, 0.298, 14.059], [7.579, 10.653, 13.874], [0.404, 13.532, 2.73], [12.864, 11.475, 9.269], [1.08, 8.884, 10.396], [8.563, 12.971, 11.848], [3.527, 11.784, 4.38], [14.011, 0.969, 9.107], [5.322, 1.616, 2.882], [5.788, 1.77, 7.072], [1.55, 1.807, 4.36], [6.607, 5.93, 11.051], [3.267, 10.152, 0.477], [13.804, 0.906, 13.203], [5.174, 7.991, 9.599], [13.069, 7.414, 10.646]], "Se": [[5.48, 3.518, 5.077], [2.907, 6.554, 7.677], [3.764, 10.773, 12.062], [0.767, 4.786, 13.895], [9.333, 0.981, 2.861], [8.674, 5.752, 2.421], [4.524, 14.323, 5.653], [3.252, 2.264, 8.174], [11.164, 3.991, 4.948], [3.327, 4.976, 11.25], [10.324, 9.621, 1.837], [4.525, 13.605, 1.402], [6.417, 3.093, 1.005], [8.696, 1.443, 6.537], [2.138, 5.648, 3.626], [8.459, 3.547, 12.09], [12.099, 10.984, 5.249], [2.964, 2.422, 2.232], [5.244, 7.349, 4.528], [12.855, 0.681, 2.595], [0.045, 3.781, 6.805], [9.342, 9.28, 10.653], [11.142, 12.678, 12.064], [11.442, 0.836, 9.381], [14.109, 8.446, 14.219], [7.861, 10.43, 4.901], [6.821, 4.322, 8.474], [12.102, 3.927, 11.391], [7.437, 8.196, 7.77], [14.326, 13.221, 10.527], [9.348, 12.355, 8.024], [12.599, 6.349, 2.086], [2.176, 9.894, 3.032], [10.481, 7.789, 4.871]]}}, "structure_as_vasp_had_left_it": {"cubic_cell_side_angstrom": 14.461, "positions_angstrom": {"Ge": [[8.535, 8.276, 3.124], [10.735, 5.8, 3.469], [6.158, 9.142, 5.875], [2.392, 0.158, 7.038], [9.192, 6.875, 10.766], [11.442, 13.406, 7.889]], "Sb": [[8.923, 12.496, 1.181], [10.179, 9.318, 13.189], [2.0, 7.582, 0.192], [4.728, 5.115, 1.021], [1.014, 11.653, 13.631], [14.316, 4.272, 4.095], [3.995, 10.286, 6.813], [6.274, 9.419, 1.539], [12.252, 5.591, 13.612], [6.051, 10.491, 10.865], [13.445, 11.502, 1.198], [13.953, 8.025, 6.542], [1.939, 14.353, 13.796], [11.682, 8.339, 8.342], [13.426, 9.874, 12.007], [5.939, 7.109, 13.761], [13.915, 2.683, 1.018], [8.07, 13.091, 5.88], [11.517, 13.434, 0.07], [0.712, 10.306, 7.913], [11.144, 3.479, 0.743], [14.169, 12.573, 5.406], [5.246, 1.484, 11.931], [3.091, 3.667, 13.562], [2.76, 7.756, 5.165], [2.815, 12.832, 9.226], [8.272, 5.894, 6.841], [6.954, 0.431, 9.869], [5.51, 12.204, 8.442], [8.71, 2.79, 9.585], [9.508, 6.516, 13.393], [12.381, 9.028, 3.34], [10.397, 13.246, 4.084], [2.837, 3.815, 5.942], [2.658, 0.594, 11.039], [5.583, 13.442, 13.464], [8.745, 2.923, 4.392], [10.597, 2.036, 12.754], [6.218, 12.0, 3.037], [10.51, 5.7, 8.661], [0.682, 6.028, 8.282], [0.138, 2.922, 11.243], [3.527, 7.479, 12.159], [12.282, 0.274, 5.693], [8.129, 0.274, 14.019], [7.653, 10.635, 13.785], [0.376, 13.523, 2.73], [12.859, 11.482, 9.278], [1.168, 8.885, 10.408], [8.522, 12.957, 11.767], [3.558, 11.825, 4.369], [13.985, 0.985, 9.097], [5.283, 1.609, 2.959], [5.773, 1.841, 7.088], [1.453, 1.771, 4.372], [6.657, 5.972, 11.039], [3.215, 10.242, 0.537], [13.781, 0.919, 13.189], [5.132, 8.02, 9.66], [13.154, 7.337, 10.604]], "Se": [[5.443, 3.564, 5.001], [3.159, 6.473, 7.534], [3.689, 10.747, 11.985], [0.737, 4.758, 13.937], [9.275, 0.935, 2.857], [8.645, 5.766, 2.405], [4.567, 14.331, 5.724], [3.209, 2.3, 8.174], [11.13, 3.938, 4.917], [3.351, 4.979, 11.326], [10.288, 9.57, 1.835], [4.556, 13.51, 1.413], [6.387, 3.062, 1.052], [8.636, 1.455, 6.536], [2.093, 5.629, 3.582], [8.454, 3.546, 12.093], [12.074, 10.956, 5.281], [2.903, 2.318, 2.239], [5.331, 7.447, 4.387], [12.773, 0.622, 2.543], [0.039, 3.889, 6.823], [9.423, 9.282, 10.602], [11.078, 12.545, 12.056], [11.414, 0.862, 9.375], [14.06, 8.399, 14.219], [7.956, 10.425, 4.951], [6.791, 4.422, 8.563], [12.081, 3.911, 11.368], [7.403, 8.191, 7.777], [14.278, 13.249, 10.563], [9.318, 12.352, 8.055], [12.574, 6.32, 2.085], [2.104, 9.981, 3.045], [10.571, 7.719, 4.942]]}}, "notes_on_the_results": {"why_null": "Values of youngs_modulus_gpa, bulk_modulus_gpa and shear_modulus_gpa that aren't known to be sound are left out."}, "run_times": ["melt and quench on a learned NEP in LAMMPS, and an anneal on PET-MAD-S 1.6, 6 runs (100 atoms): 866 to 1,388 s each on 4 vCPUs (AMD EPYC).", "r²SCAN+rVV10 relaxation in our DFT code, 6 runs (100 atoms): 121 to 256 s each on 8 vCPUs (AMD EPYC, Intel Xeon).", "r²SCAN optical spectrum and HSE06 levels in our DFT code, 6 runs (100 atoms): 158 to 301 s each on 16 vCPUs (AMD EPYC, Intel Xeon)."]}